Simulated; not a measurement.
{"material": "amorphous Al₂Hf₂O₇ on InAs", "family": "amorphous insulators on silicon, germanium and other cubic channels", "design": {"channel": "InAs", "host": "Al", "guest": "Hf", "share": 0.5, "nitrogen": 0}, "what": "one periodic stack of amorphous Al₂Hf₂O₇ and InAs(001), with two interfaces", "formula": "Al30Hf30In48As40O117", "method": "A stack is periodic, with two abrupt interfaces on InAs(001), and has no native oxide, interlayer, hydrogen or fixed charge. Both of the channel's faces end in In. The insulator has just enough extra anions to take the electrons of the faces' cut bonds. The insulator was melted and quenched between the faces by the learned potential PET-MAD, with every mass set to 25 u, under restraints that keep the channel whole, its back bonds free of anions, the anions apart and the film unpolarised. Then r²SCAN relaxed it for up to about eight steps at one k-point, with the channel's inner planes held, and lined up the two sides by the potentials at their atoms. The insulator's edges are medians over 6 cells of the glass alone, which PET-MAD quenched and r²SCAN relaxed. They are from PBE0 with 1/ε∞ of exact exchange, in one snapshot of PET-MAD's zero-point and 300 K vibrations. The channel's edges are HSE06's at r²SCAN's lattice, with the valence edge raised as spin–orbit coupling raises r²SCAN's. The code is our DFT code, but for the channel's lattice and spin–orbit shift and the glass's ε∞, which are VASP's.", "check_against_measurements": {"summary": "This method failed its check, against internal photoemission from one group on 12 channels and photoemission from seven groups on silicon. Between channels, a change in the insulator's conduction edge over the channel's valence edge was 0.68 eV off (root mean square), where 0.5 was allowed and predicting no change gives 0.70. A change of insulator was 0.69 eV off for electrons, against 0.64, and 0.87 for holes, against 0.92. Without silica, both were about twice as far off as predicting no change. Against internal photoemission, the conduction edges of insulators other than silica lay 0.5 eV too low on silicon, on average, and 0.5 eV too high on germanium. Barriers for holes were 0.7 eV too high on average, and Al₂O₃'s and HfO₂'s on silicon 0.9 to 2.3 eV too high. Nine of the alloy channels weren't compared, SiGe among them. The channel's gap, which the barrier for electrons subtracts, is unchecked, as are the density, the permittivity and the bonds.", "properties": {}}, "caveats": ["The potential feels no long-range field, and it sets where the ions near the interface end up, and so the interface's dipole. Melting eight pairs again in r²SCAN moved their mean barriers by up to 0.7 eV, and the standard errors leave that out.", "A stack has a gap if r²SCAN gives it over 0.3 eV at its one k-point. The others are averaged in, and the mean is unsound if they are the majority.", "By our own rule, a cell is partly crystallised if its cations' strongest Bragg peak is over half a perfect crystal's. Glassy ones have 0.15 to 0.4 of it, and some lie between.", "The hybrid's gaps of these glasses can miss those of real films by about 2 eV either way. Silica's is 9.9 eV against a measured 8.9 (Afanas'ev and Stesmans, 2000)."], "against_photoemission": "This very pair wasn't compared. In the check's Al₂O₃ on InAs, the insulator's conduction edge over the channel's valence edge is 0.26 eV above one group's measured value, and the barrier for holes is 0.80 eV above what follows from that group's gap of the insulator. This design may miss by another amount.", "this_stack": {"electron_barrier_ev": 3.77, "hole_barrier_ev": 2.636, "r2scan_gap_at_one_k_point_ev": 1.164}, "mean_of_all_stacks": {"electron_barrier_ev": 3.629, "hole_barrier_ev": 2.777, "percent_with_a_gap": 100.0}, "partly_crystallised": false, "strongest_bragg_peak_of_the_cations": 0.243, "mean_atom_of_the_channel_faces": {"bonds_to_insulator_anions": 2.375, "bonds_to_insulator_cations": 0.312, "bonds_along_the_face": 0.0, "share_with_under_four_bonds": 0.062}, "largest_force_left_ev_angstrom": 0.088, "quench_ps": 13.8, "structure_from_learned_potential": {"lattice_angstrom": [[12.219, 0.0, 0.0], [0.0, 12.219, 0.0], [0.0, 0.0, 32.463]], "sites_fractional": [["In", 0.0162, 0.0081, 0.4883], ["In", 0.2275, 0.2401, 0.4663], ["In", 0.0492, 0.5442, 0.4729], ["In", 0.2772, 0.7763, 0.4621], ["In", 0.5218, 0.0251, 0.4605], ["In", 0.7552, 0.2388, 0.4731], ["In", 0.5221, 0.5106, 0.4779], ["In", 0.766, 0.7886, 0.4689], ["As", 0.1281, 0.3912, 0.4236], ["As", 0.3722, 0.135, 0.4219], ["As", 0.1231, 0.8912, 0.4274], ["As", 0.3977, 0.6301, 0.4233], ["As", 0.6347, 0.3798, 0.4275], ["As", 0.8951, 0.1252, 0.4292], ["As", 0.6404, 0.8906, 0.4158], ["As", 0.876, 0.6276, 0.4311], ["In", 0.0017, 0.2548, 0.3777], ["In", 0.2499, 0.0017, 0.3763], ["In", 0.0039, 0.7555, 0.3792], ["In", 0.2643, 0.5106, 0.3769], ["In", 0.5064, 0.2603, 0.3774], ["In", 0.7693, 0.0173, 0.3751], ["In", 0.509, 0.7579, 0.3753], ["In", 0.7532, 0.5037, 0.3777], ["As", 0.125, 0.125, 0.3293], ["As", 0.375, 0.375, 0.3293], ["As", 0.125, 0.625, 0.3293], ["As", 0.375, 0.875, 0.3293], ["As", 0.625, 0.125, 0.3293], ["As", 0.875, 0.375, 0.3293], ["As", 0.625, 0.625, 0.3293], ["As", 0.875, 0.875, 0.3293], ["In", 0.0, 0.0, 0.2823], ["In", 0.25, 0.25, 0.2823], ["In", 0.0, 0.5, 0.2823], ["In", 0.25, 0.75, 0.2823], ["In", 0.5, 0.0, 0.2823], ["In", 0.75, 0.25, 0.2823], ["In", 0.5, 0.5, 0.2823], ["In", 0.75, 0.75, 0.2823], ["As", 0.125, 0.375, 0.2352], ["As", 0.375, 0.125, 0.2352], ["As", 0.125, 0.875, 0.2352], ["As", 0.375, 0.625, 0.2352], ["As", 0.625, 0.375, 0.2352], ["As", 0.875, 0.125, 0.2352], ["As", 0.625, 0.875, 0.2352], ["As", 0.875, 0.625, 0.2352], ["In", 0.0, 0.25, 0.1882], ["In", 0.25, 0.0, 0.1882], ["In", 0.0, 0.75, 0.1882], ["In", 0.25, 0.5, 0.1882], ["In", 0.5, 0.25, 0.1882], ["In", 0.75, 0.0, 0.1882], ["In", 0.5, 0.75, 0.1882], ["In", 0.75, 0.5, 0.1882], ["As", 0.125, 0.125, 0.1411], ["As", 0.375, 0.375, 0.1411], ["As", 0.125, 0.625, 0.1411], ["As", 0.375, 0.875, 0.1411], ["As", 0.625, 0.125, 0.1411], ["As", 0.875, 0.375, 0.1411], ["As", 0.625, 0.625, 0.1411], ["As", 0.875, 0.875, 0.1411], ["In", 0.9984, 0.0005, 0.0941], ["In", 0.2468, 0.255, 0.0936], ["In", 0.0016, 0.5016, 0.0952], ["In", 0.2436, 0.758, 0.0951], ["In", 0.5008, 0.0012, 0.0935], ["In", 0.7549, 0.2409, 0.0947], ["In", 0.4838, 0.5132, 0.0977], ["In", 0.7474, 0.7566, 0.0939], ["As", 0.1229, 0.3859, 0.0442], ["As", 0.3883, 0.1449, 0.0472], ["As", 0.114, 0.8709, 0.044], ["As", 0.3626, 0.6338, 0.048], ["As", 0.6047, 0.3691, 0.0613], ["As", 0.8725, 0.1145, 0.0445], ["As", 0.626, 0.8793, 0.0433], ["As", 0.8844, 0.6363, 0.0494], ["In", 0.9716, 0.2758, 0.005], ["In", 0.2519, 0.0105, 0.0157], ["In", 0.9855, 0.7517, 0.9901], ["In", 0.23, 0.53, 0.9954], ["In", 0.4827, 0.3129, 0.9987], ["In", 0.7537, 0.9927, 0.9897], ["In", 0.5291, 0.7108, 0.007], ["In", 0.7476, 0.4888, 0.0258], ["O", 0.5898, 0.932, 0.8602], ["Hf", 0.5362, 0.3046, 0.8936], ["Al", 0.0846, 0.3196, 0.7299], ["O", 0.8082, 0.1296, 0.5353], ["Al", 0.514, 0.8337, 0.5144], ["O", 0.673, 0.9229, 0.9333], ["O", 0.5176, 0.1437, 0.875], ["Al", 0.252, 0.1791, 0.7626], ["Hf", 0.8049, 0.5286, 0.6413], ["O", 0.8061, 0.6085, 0.8415], ["O", 0.1932, 0.8678, 0.7198], ["Hf", 0.4733, 0.1809, 0.6057], ["Hf", 0.9144, 0.8219, 0.5572], ["Hf", 0.6572, 0.0766, 0.549], ["O", 0.6246, 0.1435, 0.4898], ["O", 0.5917, 0.2433, 0.6467], ["O", 0.5792, 0.9602, 0.5172], ["O", 0.4576, 0.8527, 0.7774], ["O", 0.7577, 0.1219, 0.9454], ["Al", 0.7168, 0.6186, 0.7999], ["Hf", 0.2704, 0.7523, 0.8433], ["O", 0.1678, 0.6731, 0.8778], ["O", 0.1918, 0.0565, 0.7826], ["O", 0.9836, 0.5287, 0.5349], ["O", 0.1548, 0.2095, 0.6287], ["O", 0.5161, 0.7988, 0.5667], ["Al", 0.3385, 0.5535, 0.7695], ["Al", 0.0722, 0.641, 0.9151], ["Hf", 0.0194, 0.3068, 0.6255], ["O", 0.124, 0.1419, 0.5038], ["Hf", 0.6263, 0.5719, 0.9274], ["O", 0.501, 0.4714, 0.9121], ["O", 0.8176, 0.9351, 0.8712], ["O", 0.3402, 0.2836, 0.5968], ["O", 0.3363, 0.8892, 0.6216], ["Al", 0.5354, 0.9413, 0.8098], ["O", 0.8365, 0.0739, 0.7579], ["Hf", 0.7662, 0.7761, 0.7208], ["O", 0.7343, 0.0662, 0.6162], ["Hf", 0.7732, 0.2955, 0.9407], ["O", 0.0234, 0.1284, 0.8386], ["O", 0.1429, 0.8705, 0.6397], ["O", 0.5324, 0.2219, 0.7391], ["Hf", 0.2738, 0.3647, 0.8239], ["O", 0.3371, 0.2171, 0.8078], ["O", 0.7008, 0.6286, 0.6808], ["Hf", 0.8129, 0.5155, 0.527], ["O", 0.3611, 0.3601, 0.8755], ["O", 0.1702, 0.2541, 0.9491], ["Al", 0.5879, 0.6868, 0.6488], ["Al", 0.56, 0.3788, 0.6651], ["O", 0.2513, 0.0683, 0.5722], ["O", 0.5978, 0.7841, 0.7265], ["O", 0.2208, 0.5776, 0.5705], ["O", 0.5904, 0.215, 0.5668], ["Hf", 0.2775, 0.2916, 0.6579], ["O", 0.1262, 0.3911, 0.5828], ["O", 0.9942, 0.4628, 0.8178], ["O", 0.7566, 0.4606, 0.9128], ["Hf", 0.0621, 0.5425, 0.592], ["Hf", 0.3227, 0.4406, 0.5581], ["O", 0.4133, 0.8664, 0.4797], ["Al", 0.2974, 0.9756, 0.9098], ["O", 0.7447, 0.8647, 0.5775], ["Hf", 0.8122, 0.8192, 0.9133], ["O", 0.3561, 0.6744, 0.7983], ["O", 0.7579, 0.8839, 0.6752], ["O", 0.2136, 0.2499, 0.7155], ["O", 0.4069, 0.0092, 0.8158], ["O", 0.2026, 0.8546, 0.799], ["O", 0.0492, 0.9326, 0.5478], ["O", 0.4158, 0.4039, 0.674], ["O", 0.8123, 0.3483, 0.9988], ["O", 0.4674, 0.5926, 0.7414], ["O", 0.6097, 0.3147, 0.9535], ["O", 0.761, 0.1129, 0.8389], ["O", 0.3767, 0.4889, 0.5061], ["Hf", 0.1152, 0.997, 0.8304], ["O", 0.1047, 0.6304, 0.6556], ["Hf", 0.8785, 0.4863, 0.8645], ["Al", 0.6709, 0.7449, 0.5592], ["Hf", 0.3187, 0.9357, 0.7603], ["O", 0.7061, 0.2581, 0.778], ["O", 0.8115, 0.6896, 0.5392], ["Al", 0.5999, 0.5091, 0.5827], ["Al", 0.4741, 0.8878, 0.6056], ["O", 0.2788, 0.5588, 0.7163], ["O", 0.5087, 0.6968, 0.9444], ["Hf", 0.1937, 0.9227, 0.5806], ["O", 0.6943, 0.2418, 0.8887], ["Al", 0.7132, 0.5199, 0.7259], ["O", 0.0064, 0.2206, 0.5699], ["Al", 0.1536, 0.5305, 0.6907], ["Hf", 0.0957, 0.3675, 0.9172], ["O", 0.6391, 0.514, 0.5279], ["O", 0.9611, 0.4616, 0.6309], ["O", 0.2983, 0.1105, 0.8848], ["Hf", 0.5266, 0.8291, 0.9057], ["Al", 0.2685, 0.8734, 0.6699], ["O", 0.388, 0.8906, 0.7021], ["Al", 0.8681, 0.3071, 0.7118], ["O", 0.35, 0.0872, 0.7384], ["Hf", 0.8201, 0.9755, 0.8042], ["O", 0.8181, 0.4417, 0.6988], ["O", 0.6468, 0.5825, 0.9874], ["O", 0.9551, 0.7301, 0.9218], ["O", 0.0043, 0.5131, 0.9043], ["O", 0.264, 0.3049, 0.5241], ["Al", 0.5035, 0.714, 0.77], ["O", 0.8323, 0.3453, 0.519], ["O", 0.5674, 0.0302, 0.7047], ["O", 0.1731, 0.4158, 0.6602], ["Al", 0.1787, 0.6958, 0.5433], ["Hf", 0.6877, 0.1236, 0.7418], ["O", 0.149, 0.2875, 0.7833], ["Al", 0.0799, 0.5319, 0.7829], ["O", 0.604, 0.4241, 0.7136], ["O", 0.69, 0.7132, 0.9052], ["O", 0.5556, 0.8336, 0.6466], ["Al", 0.5359, 0.8889, 0.6967], ["O", 0.9225, 0.8877, 0.6162], ["Hf", 0.5614, 0.3654, 0.7725], ["Hf", 0.1742, 0.2089, 0.5614], ["Hf", 0.001, 0.2811, 0.817], ["Al", 0.4126, 0.5457, 0.6928], ["Hf", 0.0072, 0.768, 0.6498], ["Al", 0.4609, 0.1286, 0.7082], ["O", 0.0541, 0.7192, 0.5745], ["O", 0.4082, 0.7788, 0.8703], ["O", 0.7862, 0.6304, 0.7513], ["Hf", 0.0633, 0.818, 0.7568], ["Hf", 0.6832, 0.0578, 0.8891], ["O", 0.4024, 0.4219, 0.7857], ["O", 0.6019, 0.6961, 0.8077], ["O", 0.6439, 0.4547, 0.632], ["O", 0.1129, 0.6435, 0.9689], ["Al", 0.2821, 0.1806, 0.9332], ["O", 0.4636, 0.4686, 0.5839], ["O", 0.6264, 0.7435, 0.5055], ["O", 0.4627, 0.6306, 0.6567], ["O", 0.2166, 0.5077, 0.7996], ["O", 0.5902, 0.337, 0.8352], ["O", 0.2497, 0.0478, 0.9548], ["O", 0.643, 0.6477, 0.5993], ["O", 0.3951, 0.1669, 0.6631], ["O", 0.4001, 0.2653, 0.9408], ["O", 0.156, 0.6658, 0.4918], ["O", 0.8527, 0.3271, 0.8452], ["O", 0.2049, 0.9129, 0.8757], ["Al", 0.725, 0.2571, 0.8329], ["O", 0.8895, 0.6659, 0.6308], ["O", 0.7914, 0.4872, 0.5824], ["O", 0.646, 0.0044, 0.7844], ["Al", 0.3626, 0.4223, 0.9281], ["O", 0.995, 0.284, 0.6864], ["O", 0.3829, 0.4467, 0.9829], ["Al", 0.7346, 0.1977, 0.6393], ["O", 0.5104, 0.0257, 0.5949], ["O", 0.4204, 0.9292, 0.93], ["O", 0.8408, 0.269, 0.6123], ["O", 0.2229, 0.4704, 0.9315], ["Al", 0.3966, 0.1265, 0.8447], ["O", 0.674, 0.4867, 0.7803], ["O", 0.9489, 0.3037, 0.939], ["O", 0.7983, 0.8382, 0.7747], ["O", 0.0799, 0.4689, 0.7328], ["O", 0.8822, 0.8849, 0.5011], ["Al", 0.8679, 0.2438, 0.5576], ["O", 0.9488, 0.2939, 0.7585], ["O", 0.1283, 0.3282, 0.8606], ["O", 0.96, 0.7926, 0.7081], ["O", 0.0687, 0.6723, 0.7762], ["O", 0.7705, 0.2096, 0.6932], ["O", 0.9936, 0.9174, 0.8017], ["Al", 0.7819, 0.9311, 0.6256], ["O", 0.2554, 0.8137, 0.5429], ["O", 0.8606, 0.8658, 0.9716]]}, "structure_after_r2scan": {"lattice_angstrom": [[12.219, 0.0, 0.0], [0.0, 12.219, 0.0], [0.0, 0.0, 32.463]], "sites_fractional": [["In", 0.996, 0.9993, 0.491], ["In", 0.2208, 0.2233, 0.4639], ["In", 0.041, 0.5256, 0.4715], ["In", 0.2665, 0.7752, 0.4659], ["In", 0.5195, 0.0105, 0.4597], ["In", 0.7428, 0.2303, 0.4692], ["In", 0.5174, 0.5086, 0.4766], ["In", 0.7565, 0.7719, 0.4668], ["As", 0.1266, 0.3797, 0.4222], ["As", 0.3721, 0.1251, 0.4211], ["As", 0.116, 0.889, 0.4284], ["As", 0.3888, 0.6292, 0.4253], ["As", 0.6276, 0.376, 0.4258], ["As", 0.8899, 0.119, 0.4283], ["As", 0.638, 0.8807, 0.4135], ["As", 0.8754, 0.6191, 0.4284], ["In", 0.9972, 0.2495, 0.3775], ["In", 0.245, 0.9954, 0.3768], ["In", 0.0034, 0.7533, 0.3798], ["In", 0.2613, 0.5074, 0.378], ["In", 0.5017, 0.2548, 0.377], ["In", 0.7656, 0.0132, 0.3751], ["In", 0.5015, 0.7508, 0.3756], ["In", 0.75, 0.4992, 0.3774], ["As", 0.125, 0.125, 0.3293], ["As", 0.375, 0.375, 0.3293], ["As", 0.125, 0.625, 0.3293], ["As", 0.375, 0.875, 0.3293], ["As", 0.625, 0.125, 0.3293], ["As", 0.875, 0.375, 0.3293], ["As", 0.625, 0.625, 0.3293], ["As", 0.875, 0.875, 0.3293], ["In", 0.0, 0.0, 0.2823], ["In", 0.25, 0.25, 0.2823], ["In", 0.0, 0.5, 0.2823], ["In", 0.25, 0.75, 0.2823], ["In", 0.5, 0.0, 0.2823], ["In", 0.75, 0.25, 0.2823], ["In", 0.5, 0.5, 0.2823], ["In", 0.75, 0.75, 0.2823], ["As", 0.125, 0.375, 0.2352], ["As", 0.375, 0.125, 0.2352], ["As", 0.125, 0.875, 0.2352], ["As", 0.375, 0.625, 0.2352], ["As", 0.625, 0.375, 0.2352], ["As", 0.875, 0.125, 0.2352], ["As", 0.625, 0.875, 0.2352], ["As", 0.875, 0.625, 0.2352], ["In", 0.0, 0.25, 0.1882], ["In", 0.25, 0.0, 0.1882], ["In", 0.0, 0.75, 0.1882], ["In", 0.25, 0.5, 0.1882], ["In", 0.5, 0.25, 0.1882], ["In", 0.75, 0.0, 0.1882], ["In", 0.5, 0.75, 0.1882], ["In", 0.75, 0.5, 0.1882], ["As", 0.125, 0.125, 0.1411], ["As", 0.375, 0.375, 0.1411], ["As", 0.125, 0.625, 0.1411], ["As", 0.375, 0.875, 0.1411], ["As", 0.625, 0.125, 0.1411], ["As", 0.875, 0.375, 0.1411], ["As", 0.625, 0.625, 0.1411], ["As", 0.875, 0.875, 0.1411], ["In", 0.9995, 0.9983, 0.0931], ["In", 0.2478, 0.2528, 0.0928], ["In", 0.004, 0.4988, 0.094], ["In", 0.247, 0.7537, 0.094], ["In", 0.503, 0.9973, 0.0929], ["In", 0.7576, 0.2373, 0.0942], ["In", 0.4878, 0.5083, 0.0967], ["In", 0.7495, 0.7535, 0.093], ["As", 0.1212, 0.379, 0.0418], ["As", 0.3873, 0.1386, 0.0456], ["As", 0.1111, 0.8617, 0.0428], ["As", 0.3608, 0.6233, 0.0461], ["As", 0.6036, 0.3601, 0.0595], ["As", 0.8691, 0.1069, 0.0426], ["As", 0.6223, 0.868, 0.0412], ["As", 0.8831, 0.6293, 0.0476], ["In", 0.9699, 0.2656, 0.0023], ["In", 0.2493, 0.0016, 0.0151], ["In", 0.9858, 0.7403, 0.987], ["In", 0.2302, 0.5185, 0.9916], ["In", 0.4808, 0.3017, 0.9963], ["In", 0.7511, 0.9765, 0.9875], ["In", 0.5286, 0.6943, 0.0042], ["In", 0.7488, 0.4781, 0.0241], ["O", 0.5859, 0.9097, 0.8576], ["Hf", 0.5326, 0.2833, 0.8916], ["Al", 0.0766, 0.2899, 0.7283], ["O", 0.815, 0.0949, 0.5332], ["Al", 0.513, 0.816, 0.5115], ["O", 0.6684, 0.9032, 0.931], ["O", 0.512, 0.1216, 0.8725], ["Al", 0.2457, 0.1526, 0.7605], ["Hf", 0.7984, 0.4989, 0.6399], ["O", 0.8014, 0.582, 0.8379], ["O", 0.1847, 0.8414, 0.717], ["Hf", 0.4703, 0.154, 0.603], ["Hf", 0.9092, 0.7947, 0.555], ["Hf", 0.6623, 0.0487, 0.5476], ["O", 0.6247, 0.1252, 0.4888], ["O", 0.5863, 0.2156, 0.6448], ["O", 0.5916, 0.9346, 0.5128], ["O", 0.4498, 0.827, 0.7746], ["O", 0.7552, 0.1023, 0.9426], ["Al", 0.7096, 0.5911, 0.7972], ["Hf", 0.268, 0.7302, 0.8411], ["O", 0.1626, 0.652, 0.8741], ["O", 0.1848, 0.0304, 0.7803], ["O", 0.9786, 0.5018, 0.5336], ["O", 0.1501, 0.1825, 0.6259], ["O", 0.5099, 0.7765, 0.563], ["Al", 0.3314, 0.527, 0.7668], ["Al", 0.0667, 0.6233, 0.9119], ["Hf", 0.0134, 0.2778, 0.6238], ["O", 0.1162, 0.1259, 0.501], ["Hf", 0.6242, 0.552, 0.9247], ["O", 0.4996, 0.4507, 0.9085], ["O", 0.8147, 0.9134, 0.8686], ["O", 0.3359, 0.2556, 0.5941], ["O", 0.3285, 0.8609, 0.6186], ["Al", 0.5273, 0.9142, 0.808], ["O", 0.829, 0.0459, 0.7555], ["Hf", 0.7579, 0.7481, 0.7189], ["O", 0.7297, 0.037, 0.614], ["Hf", 0.77, 0.2757, 0.9386], ["O", 0.0171, 0.1019, 0.836], ["O", 0.1352, 0.8413, 0.6369], ["O", 0.5249, 0.1944, 0.7364], ["Hf", 0.2686, 0.339, 0.8214], ["O", 0.3328, 0.1917, 0.8051], ["O", 0.692, 0.5995, 0.6783], ["Hf", 0.8094, 0.4903, 0.5258], ["O", 0.356, 0.3413, 0.8724], ["O", 0.168, 0.238, 0.947], ["Al", 0.5794, 0.6574, 0.6461], ["Al", 0.5531, 0.3504, 0.663], ["O", 0.2423, 0.0409, 0.5683], ["O", 0.5896, 0.7562, 0.7237], ["O", 0.2196, 0.551, 0.5661], ["O", 0.5941, 0.1859, 0.5662], ["Hf", 0.272, 0.2641, 0.6555], ["O", 0.1242, 0.3619, 0.579], ["O", 0.988, 0.4373, 0.8147], ["O", 0.7512, 0.4385, 0.9092], ["Hf", 0.0645, 0.5117, 0.5905], ["Hf", 0.3252, 0.4149, 0.554], ["O", 0.4118, 0.8602, 0.4784], ["Al", 0.2919, 0.957, 0.9084], ["O", 0.738, 0.8385, 0.5746], ["Hf", 0.8073, 0.8007, 0.9114], ["O", 0.3487, 0.6486, 0.7955], ["O", 0.7514, 0.853, 0.6725], ["O", 0.2062, 0.2226, 0.7127], ["O", 0.3995, 0.9834, 0.8139], ["O", 0.1958, 0.8288, 0.7967], ["O", 0.0418, 0.9086, 0.5462], ["O", 0.4086, 0.3772, 0.6704], ["O", 0.8122, 0.341, 0.9945], ["O", 0.4586, 0.5678, 0.7382], ["O", 0.6068, 0.2934, 0.9514], ["O", 0.75, 0.0887, 0.8353], ["O", 0.3707, 0.4679, 0.5013], ["Hf", 0.1088, 0.9709, 0.8284], ["O", 0.0975, 0.6001, 0.6522], ["Hf", 0.8742, 0.4625, 0.8618], ["Al", 0.6632, 0.718, 0.5565], ["Hf", 0.3111, 0.9098, 0.7577], ["O", 0.7005, 0.233, 0.7748], ["O", 0.8056, 0.6636, 0.5367], ["Al", 0.6061, 0.478, 0.5796], ["Al", 0.4672, 0.861, 0.6032], ["O", 0.2713, 0.53, 0.7131], ["O", 0.5035, 0.6755, 0.9417], ["Hf", 0.1872, 0.8964, 0.5782], ["O", 0.6904, 0.2209, 0.8862], ["Al", 0.7056, 0.4913, 0.7237], ["O", 0.0019, 0.1952, 0.5677], ["Al", 0.146, 0.5009, 0.6881], ["Hf", 0.0932, 0.3505, 0.9148], ["O", 0.6384, 0.4927, 0.5233], ["O", 0.9524, 0.4322, 0.6253], ["O", 0.294, 0.0916, 0.883], ["Hf", 0.522, 0.8089, 0.9039], ["Al", 0.26, 0.8454, 0.6673], ["O", 0.3797, 0.8635, 0.699], ["Al", 0.86, 0.2764, 0.711], ["O", 0.3423, 0.0608, 0.7354], ["Hf", 0.8139, 0.9486, 0.8024], ["O", 0.8107, 0.4112, 0.6968], ["O", 0.6477, 0.5671, 0.9843], ["O", 0.9511, 0.7137, 0.9183], ["O", 0.0003, 0.4948, 0.9012], ["O", 0.2661, 0.2792, 0.5213], ["Al", 0.4949, 0.6873, 0.7678], ["O", 0.8259, 0.3188, 0.5178], ["O", 0.5604, 0.0024, 0.7013], ["O", 0.1637, 0.3888, 0.6557], ["Al", 0.1719, 0.6689, 0.5404], ["Hf", 0.6801, 0.0953, 0.7401], ["O", 0.1429, 0.2598, 0.7809], ["Al", 0.074, 0.5048, 0.7799], ["O", 0.5954, 0.3968, 0.7114], ["O", 0.6868, 0.6925, 0.9021], ["O", 0.5474, 0.8048, 0.6439], ["Al", 0.5278, 0.8609, 0.6942], ["O", 0.9156, 0.8579, 0.6139], ["Hf", 0.5539, 0.3373, 0.77], ["Hf", 0.1708, 0.1868, 0.5592], ["Hf", 0.9955, 0.2553, 0.8156], ["Al", 0.4051, 0.5189, 0.69], ["Hf", 0.9988, 0.7393, 0.6482], ["Al", 0.4542, 0.1008, 0.7056], ["O", 0.0489, 0.6909, 0.5717], ["O", 0.4083, 0.7577, 0.8663], ["O", 0.7795, 0.602, 0.7485], ["Hf", 0.0564, 0.7917, 0.7548], ["Hf", 0.677, 0.038, 0.8868], ["O", 0.3948, 0.3952, 0.782], ["O", 0.5956, 0.6695, 0.8044], ["O", 0.6371, 0.4279, 0.631], ["O", 0.1108, 0.6307, 0.9651], ["Al", 0.2792, 0.1633, 0.9314], ["O", 0.4702, 0.4333, 0.5767], ["O", 0.6181, 0.7167, 0.5019], ["O", 0.4533, 0.6017, 0.6528], ["O", 0.2102, 0.4803, 0.7963], ["O", 0.5837, 0.3104, 0.8322], ["O", 0.2473, 0.031, 0.9532], ["O", 0.6334, 0.6213, 0.5961], ["O", 0.3898, 0.1399, 0.6601], ["O", 0.3971, 0.2489, 0.938], ["O", 0.1465, 0.6476, 0.4885], ["O", 0.8467, 0.303, 0.8421], ["O", 0.2024, 0.8918, 0.8737], ["Al", 0.7186, 0.2336, 0.83], ["O", 0.8801, 0.6381, 0.63], ["O", 0.7736, 0.4611, 0.5804], ["O", 0.6368, 0.9763, 0.7815], ["Al", 0.3597, 0.4044, 0.9247], ["O", 0.9869, 0.2558, 0.6845], ["O", 0.3818, 0.4338, 0.9789], ["Al", 0.7281, 0.1688, 0.6374], ["O", 0.5026, 0.9983, 0.5913], ["O", 0.4152, 0.9084, 0.9273], ["O", 0.8334, 0.2397, 0.6098], ["O", 0.2203, 0.454, 0.928], ["Al", 0.3911, 0.1017, 0.8425], ["O", 0.6658, 0.4599, 0.7777], ["O", 0.9463, 0.2854, 0.9354], ["O", 0.7915, 0.8126, 0.772], ["O", 0.0726, 0.4395, 0.7299], ["O", 0.8762, 0.8615, 0.4992], ["Al", 0.8634, 0.2153, 0.5555], ["O", 0.9429, 0.2642, 0.7568], ["O", 0.1221, 0.3054, 0.8584], ["O", 0.9538, 0.7656, 0.7061], ["O", 0.0636, 0.6444, 0.7717], ["O", 0.7645, 0.1791, 0.6909], ["O", 0.9869, 0.8925, 0.7992], ["Al", 0.7757, 0.9012, 0.6234], ["O", 0.2475, 0.7894, 0.5377], ["O", 0.8597, 0.8524, 0.9687]]}, "definitions": "The barrier for holes is the channel's valence edge less the insulator's, and that for electrons is the insulator's conduction edge less the channel's. By our own rule, the glass's valence edge passes over one filled level for every 20 anions, which in oxides usually puts it 0.2 to 0.7 eV under the highest, and with nitrogen can put it further. Its conduction edge passes over up to as many empty levels that are spread over fewer than ten atoms.", "run_times": ["r²SCAN and HSE06 on the channel's crystal in our DFT code (8 atoms): 52 s on 16 vCPUs (AMD EPYC).", "melt, quench and vibrations of the glass with PET-MAD, 6 runs (110 atoms): 1,183 to 3,055 s each on 4 vCPUs (AMD EPYC, Intel Xeon).", "r²SCAN relaxation of the glass in our DFT code, 6 runs (110 atoms): 103 to 421 s each on 16 vCPUs (AMD EPYC, Intel Xeon).", "levels of the glass in our DFT code, once with HSE06 and twice with dielectric-dependent PBE0, 6 runs (110 atoms): 289 to 497 s each on 16 vCPUs (AMD EPYC).", "melt and quench of the insulator on the channel with PET-MAD, 10 runs (265 atoms): 637 to 1,677 s each on 16 vCPUs (AMD EPYC, Intel Xeon).", "r²SCAN relaxation of the stack in our DFT code, 10 runs (265 atoms): 443 to 1,024 s each on 16 vCPUs (AMD EPYC, Intel Xeon)."]}